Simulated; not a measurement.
{"what": "The passage of one Co atom through monolayer 1H-WSe₂ with no defect.", "series": ["Metals through monolayer 1H-WSe₂ with no defect (the metal changes)", "Co through monolayer 1H-WSe₂ with no defect, under biaxial tension (the strain changes)", "Co through openings in monolayer 1H-WSe₂ (the opening changes)", "Co through sheets with no defect (the sheet changes)"], "method": "Plane-wave PAW DFT in our DFT code, with a smooth cutoff about 510 eV, Gaussian smearing of 0.01 eV, a dipole correction and a search for lower electronic states at each minimum and top. Structures, and every value that names no other method, are from r²SCAN+rVV10 on Γ alone, at its own lattice constant. The values of HSE06+rVV10, rev-vdW-DF2, RPBE are single points at those structures, and not their own minima or saddles. HSE06's rVV10 has our DFT code's own fitted damping. RPBE has no dispersion. Each value under energies includes the change that r²SCAN+rVV10 gave on a Γ-centred 3×3 k-mesh. The periodic cell is neutral, with one guest, and the sheet free-standing, with no substrate, metal film or field. Energies are static, with no zero-point or thermal terms, and with collinear spin and no spin–orbit coupling.", "search": "The learned potential PET-MAD-S 1.6 proposed the structures: it dropped the atom on up to ten spots of each face (or of one, where they're alike) and put it at 16 random places in the sheet, all within 2.5 Å of the cell's middle, and relaxed 8 ways through, of which 1 had its minima relaxed in DFT. The minima and tops given here were then relaxed in r²SCAN+rVV10, with every atom free and the cell fixed, the tops by a climbing elastic band. The atom was also dropped on any of the usual sites that those lacked in r²SCAN+rVV10 itself. The path is the lowest over all those hops, which may be joined through copies by symmetry. Hops that looked far lower than the highest weren't climbed. No path was tried on which the atom stays behind in place of one of the sheet's, so a lower route may exist. The landings and the path were chosen on the coarser k-mesh. In choosing the deepest minimum, one more within 0.15 eV of the lowest was also compared on the finer one.", "lab_check": "The barriers are unchecked, as we found no measured one for a metal's passage through a known opening. Against related measurements, mostly on supported sheets or bulk crystals, r²SCAN+rVV10 missed two of our marks. Taking a top under the free atom's energy plus 0.3 eV as passable, it gave 4 of 5 reported outcomes (3 of them inferred with DFT's help), but not the only one that was blocked, Au at bilayer silica. For K on graphene it gave a binding 46% (0.46 eV) stronger, and a height just over 7% lower, than those on graphite, against marks of 25% and 7%. It met our marks on 6 bond lengths in graphene's holes (1.2% off on average; 4 are EXAFS fits of N-doped carbon powders) and on adatoms' sites and magnetism (5 of 6 right, but not Co's site).", "known_errors": "The search can miss a lower path or minimum. A second one, with other random starts and twice the effort, moved 5 of 58 random cases' barriers by over 0.1 eV: one down by 0.4 eV (53%), and four up by 8 to 14%. Another learned potential led DFT to a barrier over 0.1 eV lower in 2 of 27 (by 4 to 5%), and to such a deeper minimum in 1 of 28 (by 7% of its binding). Cells about twice as large moved 10 barriers by 0.05 eV on average (1.5% of their mean, but 45% of the smallest), and their binding energies by up to 7%, though the cases that depend most on the k-mesh weren't among them. In 4 cases VASP, on the same structures, differed by up to 0.02 eV in the barrier (at most 8%) and up to 0.13 eV in the binding energy (29% of that one).", "definitions": "A minimum counts if the guest has pulled none of the sheet's atoms from its place, or else only where no other was found. A landing is the lowest such one that an atom dropped from that side relaxed into, which can lie within the sheet, or at which the proposed paths stopped at over 2.2 Å from the middle on that side, if the way from there has the same top. A barrier is the path's top over that landing, so it leaves out the energy to get away again afterwards. The binding energy is the free atom's and the empty sheet's, less that of the deepest minimum that counts, which needn't lie on the path. A height is over the sheet's middle plane, as that lies about the atom. The solid metal is hcp Co.", "empty_sheet": {"cell": "W27Se54", "unstrained_lattice_constant_A": 3.299, "faces_are_alike": true, "widest_straight_channel_radius_to_the_nuclei_A": 1.9, "cell_moment_muB": {"r²SCAN+rVV10": 0.0, "HSE06+rVV10": 0.0, "rev-vdW-DF2": 0.0, "RPBE": 0.0}, "highest_filled_and_lowest_empty_level_from_the_upper_vacuum_eV": {"r²SCAN+rVV10": [-5.34, -3.64], "HSE06+rVV10": [-5.56, -3.5]}}, "free_atom_moment_muB": {"r²SCAN+rVV10": 3.0, "HSE06+rVV10": 3.0, "rev-vdW-DF2": 3.0, "RPBE": 3.0}, "energies": {"barrier_from_above_eV": {"r²SCAN+rVV10": 0.96, "HSE06+rVV10": 1.16, "rev-vdW-DF2": 0.83, "RPBE": 0.94}, "binding_energy_eV": {"r²SCAN+rVV10": 1.71, "HSE06+rVV10": 0.79, "rev-vdW-DF2": 2.07, "RPBE": 1.3}, "top_over_the_free_atom_eV": {"r²SCAN+rVV10": -0.76, "HSE06+rVV10": 0.36, "rev-vdW-DF2": -1.24, "RPBE": -0.36}, "deepest_minimum_over_the_solid_metal_eV": {"r²SCAN+rVV10": 3.18}, "top_over_the_solid_metal_eV": {"r²SCAN+rVV10": 4.14}}, "agreement": {"barrier_from_above": "The 4 functionals span 0.33 eV (34% of r²SCAN+rVV10's value), and agree on the sign.", "binding_energy": "The 4 functionals span 1.28 eV (75% of r²SCAN+rVV10's value), and agree on the sign.", "top_over_the_free_atom": "The 4 functionals span 1.60 eV (211% of r²SCAN+rVV10's value), and differ in sign."}, "rates": {"about": "log₁₀ of the passages a second of an atom at the upper landing, by Arrhenius's law with an assumed, and not calculated, attempt frequency of 10¹³ per second. It leaves out getting away on the far side, and the atom's leaving by easier ways.", "at_100_C": {"r²SCAN+rVV10": 0.0, "HSE06+rVV10": -2.7, "rev-vdW-DF2": 1.8, "RPBE": 0.3, "spread_in_decades": 4.5}, "at_400_C": {"r²SCAN+rVV10": 5.8, "HSE06+rVV10": 4.3, "rev-vdW-DF2": 6.8, "RPBE": 6.0, "spread_in_decades": 2.5}}, "landing_from_above": {"height_A": 2.58, "nearest_neighbours_A": {"Se": [2.21, 2.21, 2.26], "W": [2.58]}, "guest_hirshfeld_moment_muB": 1.19, "guest_bader_charge_e": 0.34, "largest_move_of_a_sheet_atom_A": 0.17, "cell_moment_muB": {"r²SCAN+rVV10": 1.0, "HSE06+rVV10": 1.0, "rev-vdW-DF2": 1.0, "RPBE": 1.0}, "highest_filled_and_lowest_empty_level_from_the_upper_vacuum_eV": {"r²SCAN+rVV10": [-4.41, -3.69], "HSE06+rVV10": [-4.51, -3.38]}}, "top_of_the_path": {"height_A": 1.7, "nearest_neighbours_A": {"W": [2.15], "Se": [2.18, 2.18]}, "guest_hirshfeld_moment_muB": 1.05, "guest_bader_charge_e": 0.17, "sheet_bonds_opened": ["Se–W from 2.53 to 3.29 Å", "Se–W from 2.53 to 3.29 Å"], "largest_move_of_a_sheet_atom_A": 0.62, "cell_moment_muB": {"r²SCAN+rVV10": 1.0, "HSE06+rVV10": 1.0, "rev-vdW-DF2": 1.0, "RPBE": 1.0}, "highest_filled_and_lowest_empty_level_from_the_upper_vacuum_eV": {"r²SCAN+rVV10": [-5.09, -3.89], "HSE06+rVV10": [-5.38, -3.52]}, "energy_of_bending_the_sheet_alone_eV": 3.25}, "path": {"about": "From above to below, in r²SCAN+rVV10, without the finer mesh. Energies count from the landing from above, and the images' include the smearing's entropy.", "steps": [{"minimum_eV": 0.0, "height_A": 2.58, "nearest_neighbours_A": {"Se": [2.21, 2.21, 2.26], "W": [2.58]}}, {"hop": "climbed", "top_eV": 0.92, "images_height_A": [2.58, 2.24, 1.7, 1.28, 0.99], "images_eV": [0.0, 0.67, 0.92, 0.33, 0.14], "images_cell_moment_muB": [1.0, 1.0, 1.0, 1.0, 1.0]}, {"minimum_eV": 0.14, "height_A": 0.99, "nearest_neighbours_A": {"Se": [2.24, 2.24, 2.29], "W": [2.27, 2.38, 2.38]}}, {"hop": "climbed", "top_eV": 0.75, "images_height_A": [0.99, 0.57, 0.0, -0.57, -0.99], "images_eV": [0.14, 0.19, 0.75, 0.19, 0.14], "images_cell_moment_muB": [1.0, 1.0, 1.0, 1.0, 1.0]}, {"minimum_eV": 0.14, "height_A": -0.99, "nearest_neighbours_A": {"Se": [2.24, 2.24, 2.29], "W": [2.27, 2.38, 2.38]}}, {"hop": "a copy of another by symmetry", "top_eV": 0.92, "images_height_A": [-0.99, -1.28, -1.7, -2.24, -2.58], "images_eV": [0.14, 0.33, 0.92, 0.67, 0.0], "images_cell_moment_muB": [1.0, 1.0, 1.0, 1.0, 1.0]}, {"minimum_eV": 0.0, "height_A": -2.58, "nearest_neighbours_A": {"Se": [2.21, 2.21, 2.26], "W": [2.58]}}]}, "structures": {"about": "Cartesian positions in Å, from r²SCAN+rVV10, of the guest and of 24 of the sheet's atoms about its way.", "cell": [[14.846, 8.572, 0.0], [-14.846, 8.572, 0.0], [0.0, 0.0, 17.0]], "empty": ["W 3.30 1.90 0.00", "Se -3.30 3.81 1.67", "Se -3.30 3.81 -1.67", "W 0.00 1.90 0.00", "Se 1.65 0.95 1.67", "Se 1.65 0.95 -1.67", "W -1.65 4.76 0.00", "Se 0.00 3.81 1.67", "Se 0.00 3.81 -1.67", "W 1.65 4.76 0.00", "Se 3.30 3.81 1.67", "Se 3.30 3.81 -1.67", "W 0.00 -3.81 0.00", "W -1.65 -0.95 0.00", "Se 0.00 -1.90 1.67", "Se 0.00 -1.90 -1.67", "W 1.65 -0.95 0.00", "Se 3.30 -1.90 1.67", "Se 3.30 -1.90 -1.67", "Se -3.30 -1.90 1.67", "Se -3.30 -1.90 -1.67", "W -3.30 1.90 0.00", "Se -1.65 0.95 1.67", "Se -1.65 0.95 -1.67"], "landing_from_above": ["Co 0.00 1.86 2.65", "W 3.32 1.92 0.02", "Se -3.32 3.82 1.69", "Se -3.30 3.81 -1.66", "W 0.00 1.87 0.07", "Se 1.78 0.90 1.76", "Se 1.64 0.97 -1.61", "W -1.68 4.76 0.02", "Se 0.00 3.93 1.75", "Se 0.00 3.78 -1.59", "W 1.68 4.76 0.02", "Se 3.32 3.82 1.69", "Se 3.30 3.81 -1.66", "W 0.00 -3.81 0.00", "W -1.65 -0.96 0.02", "Se 0.00 -1.91 1.69", "Se 0.00 -1.89 -1.66", "W 1.65 -0.96 0.02", "Se 3.31 -1.93 1.66", "Se 3.29 -1.90 -1.67", "Se -3.31 -1.93 1.66", "Se -3.29 -1.90 -1.67", "W -3.32 1.92 0.02", "Se -1.78 0.89 1.77", "Se -1.64 0.97 -1.62"], "top_of_the_path": ["Co 0.00 1.12 1.79", "W 3.37 1.91 0.04", "Se -3.31 3.84 1.65", "Se -3.31 3.78 -1.68", "W 0.00 2.05 -0.15", "Se 2.15 0.80 2.01", "Se 1.69 0.93 -1.58", "W -1.65 4.77 -0.03", "Se 0.00 3.83 1.64", "Se 0.00 3.94 -1.80", "W 1.65 4.77 -0.03", "Se 3.31 3.84 1.65", "Se 3.31 3.78 -1.68", "W 0.00 -3.80 0.07", "W -1.72 -0.95 0.16", "Se 0.00 -1.92 1.78", "Se 0.00 -1.83 -1.50", "W 1.72 -0.95 0.16", "Se 3.40 -1.98 1.73", "Se 3.27 -1.89 -1.61", "Se -3.40 -1.98 1.73", "Se -3.27 -1.89 -1.61", "W -3.37 1.91 0.04", "Se -2.15 0.80 2.01", "Se -1.69 0.93 -1.58"]}, "run_times": ["relaxation with r²SCAN+rVV10 in our DFT code (3 atoms): 8 s on 8 vCPUs (AMD EPYC).", "starting structures, relaxed by the learned potential PET-MAD-S 1.6 (81 atoms): 38 s on 4 vCPUs (AMD EPYC).", "r²SCAN+rVV10 relaxations in our DFT code, with searches for lower electronic states, 8 runs (81 to 82 atoms): 138 to 1,035 s each on 16 vCPUs (AMD EPYC).", "a search for resting places and paths, by the learned potential PET-MAD-S 1.6 (82 atoms): 384 s on 8 vCPUs (Intel Xeon).", "r²SCAN+rVV10 climbing elastic band in our DFT code, with a search for lower electronic states at its top, 2 runs (82 atoms): 1,125 to 1,384 s each on 16 vCPUs (AMD EPYC).", "single points in our DFT code, with searches for lower electronic states, by r²SCAN+rVV10, rev-vdW-DF2, RPBE, 5 runs (1 to 82 atoms): 174 to 957 s each on 16 vCPUs (AMD EPYC).", "HSE06+rVV10 single point in our DFT code, started from r²SCAN+rVV10's, with searches for lower electronic states, 4 runs (1 to 82 atoms): 36 to 85 s each on one H200.", "single points in our DFT code, with searches for lower electronic states, by r²SCAN+rVV10 (81 atoms): 152 s on 16 vCPUs (AMD EPYC).", "r²SCAN+rVV10 relaxation of the solid metal in our DFT code (2 atoms): 12 s on 8 vCPUs (AMD EPYC)."]}